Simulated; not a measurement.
{"material": "amorphous Ca₇₀Zr₃₀", "nominal_atomic_percent": {"Ca": 70.0, "Zr": 30.0}, "how_its_cells_were_made": "The learned potential PET-MAD-S 1.6 cooled 6 melts of about 100 atoms (starting temperature 1700 to 2100 K) at 19 to 23 K/ps, with its pressure corrected to DFT's, to 45% of their starting temperature, and then to 300 K in a few ps. VASP, in r²SCAN at one k-point, without spin, then relaxed each glass's atoms and volume at 0 K. So fast a quench leaves more disorder than a real glass has, and the composition may really crystallise or unmix.", "caution": "Some of these results are doubtful; see the notes after them.", "cell": "Number 4 of 6. One cell's values scatter about the glass's.", "atoms_in_the_cell": {"Ca": 70, "Zr": 30}, "structure": {"method": "A learned potential's quench, relaxed in r²SCAN by VASP.", "cubic_cell_side_angstrom": 15.451, "positions_angstrom": {"Ca": [[12.85, 2.17, 6.26], [14.64, 0.12, 8.75], [7.1, 12.72, 5.98], [2.32, 13.39, 9.88], [10.34, 2.39, 0.68], [13.64, 8.41, 14.94], [7.39, 6.56, 2.01], [1.81, 11.29, 15.37], [9.51, 10.78, 8.58], [9.19, 7.06, 9.46], [4.76, 1.34, 10.9], [4.43, 5.71, 13.68], [6.2, 9.19, 6.77], [9.71, 10.1, 0.02], [10.16, 13.59, 11.32], [7.63, 9.85, 3.42], [15.01, 14.61, 12.19], [8.69, 1.39, 12.51], [7.17, 4.3, 10.93], [11.37, 8.47, 2.85], [13.39, 8.79, 8.57], [7.65, 0.01, 9.12], [12.32, 14.72, 1.38], [5.68, 7.75, 10.19], [10.19, 12.45, 3.23], [11.04, 4.7, 3.94], [2.45, 9.22, 9.22], [13.67, 11.19, 2.07], [4.89, 8.67, 0.54], [6.93, 0.94, 5.73], [1.65, 8.51, 2.25], [11.44, 9.02, 11.89], [12.64, 12.16, 13.93], [8.0, 10.63, 12.12], [12.47, 5.23, 8.34], [10.4, 7.83, 6.16], [10.57, 6.17, 0.21], [10.62, 14.36, 7.18], [14.59, 6.45, 11.09], [6.38, 13.83, 12.3], [1.23, 12.03, 3.85], [4.11, 10.45, 12.54], [13.88, 14.37, 4.81], [9.25, 13.98, 15.02], [9.29, 3.39, 7.35], [12.21, 11.16, 5.87], [14.54, 5.81, 2.29], [12.29, 0.84, 13.49], [6.97, 14.3, 2.69], [13.0, 12.34, 9.64], [0.15, 14.33, 0.59], [7.17, 5.94, 5.63], [11.43, 1.6, 9.85], [7.47, 4.06, 14.68], [15.44, 10.57, 11.86], [2.96, 14.45, 13.49], [0.33, 11.52, 7.31], [6.04, 11.98, 0.11], [7.92, 7.36, 13.32], [7.38, 3.12, 2.99], [5.75, 11.81, 9.36], [1.59, 7.72, 13.84], [14.46, 8.3, 5.08], [13.56, 4.41, 14.55], [5.44, 3.44, 7.89], [10.23, 0.73, 4.04], [2.82, 5.13, 10.27], [14.19, 2.22, 2.51], [10.9, 4.69, 12.05], [5.97, 0.69, 15.2]], "Zr": [[14.26, 2.8, 11.53], [4.4, 14.4, 7.55], [0.82, 6.7, 7.51], [3.7, 1.18, 5.67], [1.83, 6.01, 4.65], [4.31, 4.08, 4.73], [3.84, 11.59, 6.45], [3.57, 13.82, 1.8], [1.61, 14.73, 6.43], [0.81, 2.23, 5.63], [1.84, 4.63, 0.22], [2.38, 1.34, 8.37], [1.54, 0.1, 3.46], [2.76, 1.05, 0.66], [1.98, 3.32, 2.94], [0.27, 2.01, 14.34], [4.52, 3.48, 0.94], [0.94, 4.47, 12.97], [15.35, 3.45, 8.55], [3.18, 2.6, 13.7], [3.91, 5.82, 2.3], [3.92, 13.78, 4.56], [14.75, 4.85, 5.78], [4.54, 7.99, 4.09], [2.48, 9.08, 5.83], [3.87, 6.57, 6.79], [4.3, 10.97, 3.41], [4.37, 1.3, 2.95], [1.46, 2.07, 11.21], [2.32, 4.18, 7.15]]}}, "density": {"method": "The volume that VASP's r²SCAN gave after the learned potential's quench.", "known_error": "Against 31 measured amorphous metals it was 3% high on average, and its root-mean-square error in a change was 9%.", "g_per_cm3": 2.49}, "resistivity": {"method": "Calculated by the Kubo–Greenwood formula, in r²SCAN without spin, by our plane-wave PAW DFT code, at 500 eV on a shifted 3×3×3 mesh. The formula's delta function is broadened to a half-width of 0.1 eV at 1/e of its height. The conductivity is averaged over the axes. The structure is VASP's relaxed one, with no thermal motion, so the temperature enters only by the Fermi function. Spin–orbit coupling, localisation beyond the cell, and a real sample's impurities, voids and surfaces are left out.", "known_error": "It narrowly missed our bar on 93 measured amorphous metals with under 40% of Mn, Fe and Co. It was about 10% low on average, and the root-mean-square error of the logarithm was 26% (32% among films), against 53% for one constant. By a split made afterwards, the 71 that are based on transition metals give 21% against 28%, with 83% of clearly different pairs in the right order, where our bar is 85%. All ten that measure over 300 µΩ cm came out at 0.4 to 0.7 of that. Only one of the 93 held nitrogen, and none was a boride or phosphide of an early transition metal.", "at_300_k_microohm_cm": 132.0, "at_other_broadenings_microohm_cm": {"0.05 eV": 130.0, "0.2 eV": 136.0, "0.4 eV": 160.0}, "notes_on_the_results": {"cautions": ["Among the checked alloys that were calculated at 100 to 200 µΩ cm, one constant did as well as this method (22%), so a small difference from another such alloy may not be real."]}}, "density_of_states": {"method": "Our sums over the same levels, in r²SCAN without spin, by our plane-wave PAW DFT code, each broadened by exp(−x²/s²) with s = 0.15 eV, and counting both spins.", "known_error": "It wasn't checked against measurements. A measured Sommerfeld coefficient is larger than the bare one, by the electrons' coupling to vibrations and spins.", "at_the_fermi_level_per_ev_and_atom": 1.2}, "notes_on_the_results": {"caution": ["Some or all of this alloy's cells have partly unmixed, into domains about as wide as a cell. So the values can depend on the cell's size, and needn't be a uniform glass's."]}, "run_times": ["r²SCAN ground state and Kubo–Greenwood sums in our DFT code (100 atoms): 691 s on 16 vCPUs (AMD EPYC)."]}